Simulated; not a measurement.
{"material": "amorphous Nb₆₉Ti₃₁ oxide", "nominal_atomic_percent": {"Nb": 20.63, "O": 70.1, "Ti": 9.27}, "how_its_cells_were_made": "The learned potential PET-MAD-S 1.6 cooled 6 melts of about 97 atoms (starting temperature 3300 to 3800 K) at 73 to 84 K/ps, with its pressure corrected to DFT's, to 45% of their starting temperature, and then to 300 K in a few ps. VASP, in r²SCAN+rVV10 without spin, then relaxed each glass's atoms and volume at 0 K. Springs kept the hot anions from pairing. So fast a quench leaves more disorder than a real glass has, and the composition may really crystallise or unmix.", "cell": "Number 1 of 6. One cell's values scatter about the glass's.", "atoms_in_the_cell": {"Nb": 20, "O": 68, "Ti": 9}, "structure": {"method": "A learned potential's quench, last relaxed in r²SCAN+rVV10 by our DFT code.", "cubic_cell_side_angstrom": 11.344, "positions_angstrom": {"Nb": [[6.15, 5.15, 8.41], [9.92, 4.47, 1.31], [2.42, 8.45, 1.3], [2.75, 10.47, 7.46], [4.11, 7.29, 6.35], [8.04, 1.73, 1.71], [1.47, 3.6, 3.67], [6.8, 8.14, 1.62], [1.17, 8.85, 4.88], [0.58, 6.09, 6.38], [8.17, 2.46, 7.36], [0.48, 2.6, 7.0], [2.8, 0.67, 1.49], [4.67, 5.93, 3.08], [1.11, 0.76, 9.63], [10.21, 10.46, 6.38], [5.84, 11.13, 8.27], [10.3, 8.0, 0.77], [6.4, 4.93, 0.07], [4.3, 0.03, 4.65]], "O": [[1.37, 10.19, 9.15], [8.67, 10.62, 5.22], [9.45, 2.37, 0.59], [3.91, 10.76, 9.06], [3.24, 4.12, 3.17], [0.44, 2.57, 9.06], [8.32, 8.09, 5.51], [9.87, 9.33, 7.83], [0.11, 3.89, 2.44], [7.93, 2.72, 5.49], [6.06, 6.75, 0.53], [1.14, 4.39, 7.15], [7.01, 0.49, 0.7], [4.62, 6.19, 7.76], [6.13, 7.08, 3.14], [5.77, 4.3, 4.09], [4.09, 6.07, 4.87], [10.12, 5.79, 6.61], [10.26, 6.31, 1.65], [3.53, 7.02, 2.11], [7.83, 9.21, 3.06], [6.15, 9.83, 9.6], [10.61, 0.72, 7.02], [4.37, 2.06, 1.44], [3.75, 11.02, 2.91], [0.65, 7.21, 8.01], [0.98, 7.56, 0.78], [10.75, 4.26, 10.99], [8.41, 8.11, 0.61], [2.74, 10.33, 5.41], [4.34, 0.04, 0.18], [8.87, 2.83, 9.16], [8.33, 5.39, 4.33], [0.82, 9.71, 6.8], [1.94, 8.74, 3.25], [8.21, 5.01, 0.69], [10.77, 0.7, 10.32], [11.22, 7.54, 5.06], [7.19, 5.9, 6.92], [6.75, 2.94, 0.4], [2.18, 7.4, 5.86], [4.48, 0.08, 6.8], [7.3, 5.73, 9.68], [1.1, 2.46, 5.19], [5.27, 4.62, 1.71], [10.4, 9.31, 2.05], [1.11, 5.11, 4.7], [5.21, 4.41, 9.98], [11.01, 10.16, 4.55], [6.62, 3.42, 7.75], [10.71, 8.47, 10.32], [8.79, 3.41, 2.68], [1.81, 1.0, 7.7], [7.55, 0.78, 7.64], [5.38, 8.32, 5.53], [6.75, 9.87, 7.08], [4.27, 1.88, 4.44], [10.08, 3.11, 6.88], [6.65, 2.21, 3.0], [1.94, 10.33, 1.13], [6.01, 10.78, 4.52], [2.12, 1.33, 11.04], [5.63, 9.35, 1.02], [3.44, 8.51, 11.02], [5.79, 1.28, 9.51], [3.46, 8.76, 7.52], [9.05, 0.45, 2.66], [1.86, 1.77, 2.58]], "Ti": [[4.85, 2.96, 3.03], [5.67, 1.48, 11.3], [10.24, 2.61, 10.23], [7.0, 9.38, 5.42], [7.55, 3.76, 4.07], [8.53, 6.35, 5.83], [9.32, 10.17, 3.39], [0.09, 8.77, 8.67], [4.65, 9.82, 10.68]]}}, "density": {"method": "The volume that VASP's r²SCAN+rVV10 gave after the learned potential's quench.", "known_error": "It was 4% from the measured density (root mean square) in 45 oxide glasses and dense films.", "g_per_cm3": 3.84}, "thermal_conductivity": {"method": "Calculated by the harmonic theory of Allen and Feldman, in r²SCAN+rVV10 without spin, by our plane-wave PAW DFT code. That relaxed the cell's atoms again at its volume, to 0.003 eV/Å, and found its force constants by perturbation theory, at 500 eV and Γ. They were interpolated to 4×4×4 wavevectors, with the long-ranged forces of the Born charges. A mode's diffusivity sums its couplings to the others by the heat flux, and we gave that sum's delta function a Gaussian's standard deviation of 1.2 meV, which is four spacings of the lower half of the modes. The modes have Bose–Einstein statistics, and the structure is frozen at every temperature. Anharmonicity, the long free paths of sound waves, any electrons' heat and a film's interfaces are left out.", "known_error": "It usually reads low, and it failed its check on films. For about 55 bulk oxide glasses at room temperature, it gave a median 0.8 of the measured value, and 0.65 to 1.1 for eight in ten. About a quarter of those were measured as diffusivities, which we multiplied by our own heat capacities. For 19 oxide and nitride films the median was 0.8 too, but that range was 0.5 to 1.6, and it predicted the changes between one laboratory's films no better than assuming none. In–Zn and In–Ga–Zn oxides read 0.45 to 0.75, and no oxide of Hf or Zr could be checked. Other temperatures are nearly unchecked, and the cold values can be much lower still, as Si₃N₄'s was at 100 K.", "at_300_k_w_per_m_k": 0.78, "along_x_y_and_z_at_300_k_w_per_m_k": [0.756, 0.75, 0.834], "by_temperature_w_per_m_k": {"100 K": 0.406, "150 K": 0.551, "200 K": 0.653, "250 K": 0.726, "300 K": 0.78, "400 K": 0.849, "500 K": 0.89, "600 K": 0.915}}, "dielectric_response": {"method": "Perturbation theory in r²SCAN+rVV10 by our DFT code, on a shifted 2×2×2 mesh, with the ions' part from the harmonic modes at Γ. One soft mode can dominate that part in a cell.", "known_error": "These weren't themselves checked against measurements. In 356 oxide cells both constants were a median 2% above those of a method in VASP, whose static constant erred by about 25% against measured oxides. That one was 1.6 to 1.8 times too high for five of nine films with much La or Zr, and only 0.4 to 0.6 of the four highest measured constants, those of Nb₂O₅, SrTa₂O₆, LaLuO₃ and a bismuth borate.", "electronic_dielectric_constant": 4.42, "static_dielectric_constant": 22.4, "mean_born_charges_e": {"Nb": 6.39, "O": -2.57, "Ti": 5.22}}, "run_times": ["r²SCAN+rVV10 relaxation, perturbation theory with a field and Allen–Feldman sums in our DFT code (97 atoms): 545 s on 16 vCPUs (AMD EPYC)."]}